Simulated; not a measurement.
{"formula": "SmCuIn", "space_group": "P-62m", "property": "optical response and colour of a metal", "method": {"name": "r²SCAN", "program": "our DFT code", "known_error": "In our tests on 21 metals, its reflectance near 633 nm missed the measured one by 4 percentage points in the median, but by 19 to 28 in copper, TiN and AuAl₂, and in an earlier test by 38 in VN."}, "notes": ["The spectrum is that of independent particles, without local fields or spin–orbit coupling. The free electrons' damping isn't calculated, but taken as 0.1 eV. The transitions between bands are smeared by 0.1 eV, and their lifetimes, which would smooth peaks and dips, are left out.", "A reflectance is a flat surface's at normal incidence, and the colour is that of its mirror reflection in daylight. They and ε are means over polarisations. The film is free-standing and has that mean ε, and the sunlight is AM1.5G. The sphere is far smaller than the wavelength, and a value for a range is a mean over photon energy. The dip is the lowest clear local minimum from 390 to 750 nm, and its place is only rough.", "r²SCAN puts the filled d bands of Cu too high, so any transitions from them begin too low, in a true metal by some tenths of an eV. The 4f electrons of Sm are held in the core, so every transition from or to them is missing.", "The lowest plasmon is taken as the first energy at which ε₁ rises through zero with an ε₂ under 2, or under 5 if that zero is sharp. The strongest peak of energy loss can lie far higher. Over 8 eV ε₁ often grazes zero, so the plasmon can be many eV wide, and another zero could have counted. Its energy hasn't been tested against measurement.", "The remaining notes are on the crystal's structure and ground state.", "Sm is calculated as trivalent, with its 4f electrons held in the core, so their moment and levels are left out. Its PAW file is pslibrary's, regenerated with an added f projector that was set by agreement with VASP."], "structure": {"cell": {"a": 7.475, "c": 4.044}, "sites": [["Sm", "3f", 0.4136, 0, 0], ["Cu", "1a", 0, 0, 0], ["Cu", "2d", "1/3", "2/3", 0.5], ["In", "3g", 0.7512, 0, 0.5]], "relaxed_in": "r²SCAN", "starting_structure": "a calculated one from the Materials Project"}, "values": {"unscreened_plasma_energy_of_free_electrons_eV": 3.43, "least_unscreened_plasma_energy_over_polarisations_eV": 2.51, "polarisation_of_plasmon_and_onset": "along c", "lowest_plasmon_eV": 12.91, "interband_onset_eV": null, "reflectance_percent": {"450 nm": 46, "550 nm": 54, "633 nm": 50, "650 nm": 51}, "permittivity_at_633_nm": {"ε1": 2.4, "ε2": 17}, "dip_in_reflectance": {"wavelength_nm": 440, "reflectance_percent": 44}, "interband_ε2": {"0.5 eV": 49, "0.75 eV": 34, "1 eV": 30, "1.25 eV": 29, "1.5 eV": 26, "2 eV": 17, "3 eV": 15, "5 eV": 7.1}, "colour_CIELAB": {"L*": 78, "a*": -5, "b*": 5, "C*": 7}, "sunlight_absorbed_by_an_opaque_piece_percent": 44, "daylight_through_a_10_nm_film_percent": 23, "width_of_hyperbolic_range_eV": 0.0, "absorption_of_a_small_sphere_in_water_um2_per_um3": {"400 to 700 nm": 15, "700 to 1350 nm": 5.3}, "mean_interband_ε2_from_800_to_2500_nm": 32}, "ground_state": {"method": "r²SCAN", "program": "our DFT code", "energy_above_hull_meV_per_atom": 0, "magnetic_order_without_4f_moments": "none"}, "notes_on_the_results": {"notes": ["The free electrons' plasma energy is 3.43 eV (2.5 across c and 4.8 along c). The plasmon is given for light polarised along c, where the crystal conducts best. That polarisation's ε₁ first rises through zero at 1.31 eV, but with an ε₂ of 19 that is too damped to count as a plasmon. The lowest zero that is sharp, or has little loss, is the plasmon at 12.91 eV.", "Up to 8 eV, the mean ε₂ of the transitions between bands has local peaks of 50 at 0.5 eV and 17 at 3.2 eV. For light polarised along c, the ε₂ of the transitions between bands is already over 1 at 0.3 eV, the lowest energy that is looked at, so no onset is given. A clear window, in which it stays under 1 just above the plasmon, is looked for only where the plasmon lies under 5 eV.", "At 633 nm, by axis, ε is 4.1 + 18i across c and −0.88 + 16i along c.", "Between 0.5 and 5 eV, a small sphere of it in water absorbs with its most prominent peak at 2.72 eV, where its cross-section for each volume is 23 μm² per μm³ and ε is −1.0 + 8.9i for the polarisation that absorbs most. By 5 eV that cross-section has risen further, to 76. The sphere's plasmon needs ε₁ near −3.5 and a small ε₂.", "From 0.32 eV to 1.31 eV, ε₁ is negative for one polarisation and positive for another, and that is the widest of several such stretches. But to count as hyperbolic it has to be larger in size than ε₂ in both, and no such range is 0.05 eV wide. Within that stretch it comes nearest at 0.40 eV, where ε is 28 + 53i across c and −108 + 49i along c."]}, "run_times": {"this_property": ["Our DFT code, r²SCAN single point with independent-particle optics (9 atoms, 396 k-points, 71 empty bands): 22 min on 4 vCPUs (AMD EPYC)."]}}